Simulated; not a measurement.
{"formula": "Cu6MnTaSe8", "space_group": "F-43m", "property": "Bader charges", "method": {"name": "r²SCAN, with Bader's analysis of the density", "program": "our DFT code", "known_error": "In our tests on over 100 crystals, our DFT code's and VASP's mean charges of an element differed by 0.01 e in the median, and by about 0.3 e at most, in perchlorates, where our DFT code's match a calculation with all the electrons."}, "notes": ["Sites are numbered by element in the order of the structure's list, and are given only where an element's atoms differ by 0.05 e or more.", "A Bader charge is not an oxidation state: in a salt it's usually smaller, and in an alloy it also counts how the atoms share the space.", "Our own script averages the atoms' charges, and gives any maximum of the density on a bond between two like atoms of a non-metal or metalloid to those atoms.", "The values leave out spin–orbit coupling.", "The remaining notes are on the crystal's structure and ground state.", "r²SCAN can choose the wrong magnetic order, or give one to a crystal that really has none."], "caution": "The crystal's structure or ground state is in some doubt; see the notes after the results.", "structure": {"cell": {"a": 11.28}, "sites": [["Cu", "24f", 0.2487, 0, 0], ["Mn", "4a", 0, 0, 0], ["Ta", "4b", 0.5, 0.5, 0.5], ["Se", "16e", 0.1201, 0.1201, 0.1201], ["Se", "16e", 0.625, 0.625, 0.625]], "relaxed_in": "r²SCAN", "starting_structure": "a calculated one, made by putting other elements into a structure from the Materials Project or the Crystallography Open Database and relaxing it with the learned potential PET-OMat"}, "values": {"mean_charges_e": {"Cu": 0.4, "Mn": 0.98, "Ta": 1.68, "Se": -0.63}, "charges_of_unlike_sites_e": {"Se1": -0.59, "Se2": -0.67}, "mean_basin_volumes_Å3": {"Cu": 14.8, "Mn": 11.1, "Ta": 14.3, "Se": 30.6}}, "ground_state": {"method": "r²SCAN", "program": "our DFT code", "energy_above_hull_meV_per_atom": 18, "magnetic_order": "antiferromagnetic"}, "notes_on_the_results": {"notes": ["The remaining notes are on the crystal's structure and ground state.", "The ground state's band edges weren't searched for again with spin–orbit coupling, so its gap with that may be too wide.", "Calculated moments can open a gap as narrow as this crystal's in one that is really a metal, as r²SCAN's do in TaSe₂, though a real gap may also be wider."]}, "run_times": {"this_property": ["Our DFT code, r²SCAN single point with Bader charges (32 atoms, 64 k-points, spin-polarised): 2.2 min on 16 vCPUs (AMD EPYC)."]}}